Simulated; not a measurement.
{"step": "CH3Br* → CH3* + Br*", "face": "HfSi(210)", "about": "Part of a network of reactions for the thermal atomic layer deposition of HfSi on itself. The slab was cut from the crystal at rev-vdW-DF2's lattice (a = 6.878, b = 3.778, c = 5.234 Å), and is 6.0 Å thick, with its lowest 42% of atoms held and Si outermost. In rev-vdW-DF2 it had the lowest surface energy of 39 endings of 9 low-index faces that aren't polar, each in its smallest cell, at chemical potentials midway between those of the film's equilibria with its two neighbouring solids. In rev-vdW-DF2's tests of this slab with Cl, CO and an adatom, a finer k-mesh than the energies' moved an energy of adsorption by up to 0.004 eV (0.2%), a wider cell (where the site was the same) by 0.009 eV (0.5%), and more held layers by 0.07 eV (4.1%), where the percentages are of those energies' mean size.", "method": "Plane-wave PAW DFT in our DFT code. rev-vdW-DF2 made the structures and vibrations, from starts that learned potentials proposed, and r²SCAN+rVV10, optB88-vdW and RPBE are single points on those structures. optB88-vdW is close kin to rev-vdW-DF2, so their agreement shows little, and RPBE has no dispersion, so it binds large fragments too weakly. A star marks what is adsorbed. Each fragment is alone in its cell on a clean face, where a film that grows is crowded and rough. Energies are electronic, with no zero-point energy unless they say so. The slab is Hf24Si24, with its lowest 20 atoms held, in a cell of 1.07 nm² by 22.5 Å, with a dipole correction. Its k-mesh is 2×2 shifted for structures and 3×3 for energies, which are extrapolated from a Gaussian smearing of 0.2 eV. Each energy had a search for lower electronic states. rev-vdW-DF2's also tested for a magnet, and the other methods have spin only where it found one. Wavenumbers are with the slab held still, so by the reduced mass the stretch of a bond to one of its atoms is too low, by up to about half where that atom is much the lighter. Reactants and products are each at their lowest found, and apart, from runs that aren't among those timed here. Free molecules and solids were relaxed in rev-vdW-DF2 too, in cells and meshes of their own, and each method has one cutoff for them and the slab. Atoms count as bonded within 1.22 times the sum of their covalent radii plus 0.1 Å, and hollows of different stacking aren't told apart.", "search": "The learned potential PET-MAD began 18 scans and 40 guesses with the bonds half made, and refined the lowest, which it also tried at 24 other places. Another learned potential climbed from 32 copies of the lowest tops. DFT tried 4 of the lowest paths, and a lower one may exist. Moves between sites and conformers are taken to be faster than the step. One calculator jumped between all these structures, which is the likely cause of any warning on its trajectory's energy.", "known_errors": ["Against 15 barriers of small molecules on Ru, Rh, Ir and NiAl, derived from measurements (three are those of functionals that match molecular beams, one of them RPBE), the mean absolute error was 0.41 eV (46% of the mean size) in rev-vdW-DF2, 0.50 (55%) in r²SCAN+rVV10, 0.35 (39%) in optB88-vdW and 0.16 (18%) in RPBE. On average rev-vdW-DF2 put the 7 from the gas 0.56 eV (77%) too low, the 5 splittings on the surface 0.29 eV (31%) too low and the 3 recombinations 0.28 eV (22%) too high. In rev-vdW-DF2, 29 differences between them of over 0.2 eV (0.87 on average) were 58% off, and 86% had the right sign. So rev-vdW-DF2 missed our pass mark (0.2 eV and 25%, with differences under 50% off and 85% right in sign). RPBE met it. Trends between faces are barely tested. No measured case had a halogen, a precursor or a large ligand, or was on Mo or a silicide.", "A random 162 steps were searched again on PET-MAD alone, about three times as hard and from another seed. In rev-vdW-DF2 its top was over 0.1 eV lower (about 14% of a typical barrier) in 24, and that much higher in 11. Only 10 of the lower ones were converged saddles that lead to the products, and those were at most 0.5 eV lower.", "As a test of the program alone, VASP made r²SCAN+rVV10 single points on the same structures for 1099 steps of smaller fragments without spin. Its barriers differed from our DFT code's by a mean 0.004 eV (0.6% of their mean size), and by at most 0.03."], "outcome": "The top is a saddle that was converged on DFT's forces, with a negative curvature along its mode. DFT relaxations from its two sides gave the structures before and after it. Those could stop at 0.05 eV/Å, so either may be a shelf and no true minimum.", "top_above_the_reactants_eV": {"rev-vdW-DF2": 0.62, "r²SCAN+rVV10": 0.73, "optB88-vdW": 0.58, "RPBE": 0.8, "range": "0.22 eV, 32% of their mean size (0.15 eV without RPBE)"}, "top_above_the_free_molecule_eV": {"rev-vdW-DF2": -0.25, "r²SCAN+rVV10": -0.2, "optB88-vdW": -0.33, "RPBE": 0.49, "range": "0.82 eV, 258% of their mean size (0.13 eV without RPBE)", "signs": "differ, but only by RPBE's"}, "reaction_energy_eV": {"rev-vdW-DF2": -1.23, "r²SCAN+rVV10": -1.33, "optB88-vdW": -1.22, "RPBE": -0.98, "range": "0.35 eV, 29% of their mean size (0.11 eV without RPBE)", "signs": "agree"}, "rates": {"about": "By transition-state theory, at kT/h over the highest in free energy of the top and the two sides, with no tunnelling, diffusion or count of equivalent paths. Where two fragments meet, a constant is per site, and is to be multiplied by both coverages. The adsorbate's atoms vibrate harmonically on a rigid slab, with imaginary modes and those under 50 cm⁻¹ raised to that, which understates the entropy of what is loosely bound.", "°C": [200, 300, 400], "forward": {"rev-vdW-DF2_zero_point_change_to_the_top_eV": -0.08, "rev-vdW-DF2_prefactor_over_the_top_at_300_°C_per_s": "2.3e+12", "log10_rate_constant_per_s": {"rev-vdW-DF2": [6.6, 7.6, 8.4], "r²SCAN+rVV10": [5.4, 6.7, 7.6], "optB88-vdW": [7.0, 7.9, 8.6], "RPBE": [4.6, 6.0, 7.0], "range": [2.4, 1.9, 1.6], "range_without_RPBE": [1.6, 1.2, 1.0]}}, "backward": {"rev-vdW-DF2_zero_point_change_to_the_top_eV": -0.02, "rev-vdW-DF2_prefactor_over_the_top_at_300_°C_per_s": "2.4e+13", "log10_rate_constant_per_s": {"rev-vdW-DF2": [-6.1, -2.6, -0.2], "r²SCAN+rVV10": [-8.3, -4.5, -1.8], "optB88-vdW": [-5.7, -2.3, 0.1], "RPBE": [-5.5, -2.1, 0.2], "range": [2.8, 2.4, 2.0], "range_without_RPBE": [2.6, 2.2, 1.9]}}, "from_the_gas": {"about": "Of an ideal gas that is trapped at every collision, and then either leaves or takes this step, on 15 sites a nm².", "collisions_per_site_and_s_at_10_Pa": [8300.0, 7500.0, 6900.0], "log10_chance_per_collision": {"rev-vdW-DF2": [-0.3, -0.5, -0.7], "r²SCAN+rVV10": [-0.7, -0.9, -1.0], "optB88-vdW": [-0.1, -0.2, -0.3], "RPBE": [-7.9, -6.9, -6.1], "range": [7.8, 6.7, 5.8], "range_without_RPBE": [0.6, 0.7, 0.7]}}}, "in_rev-vdW-DF2": {"apart": {"CH3Br*": "Br to 1 Hf", "Br*": "Br to 1 Hf", "CH3*": "C to 2 Hf and 1 Si; H to 1 Hf (×2)"}, "along_the_path": {"before": {"eV_against_the_top_on_the_structures_mesh": -0.6, "parting_C1–Br5_Å": 1.99, "bonded": "Br to 1 Hf"}, "top": {"eV_against_the_top_on_the_structures_mesh": 0.0, "parting_C1–Br5_Å": 2.49, "bonded": "Br to 1 Hf"}, "after": {"eV_against_the_top_on_the_structures_mesh": -1.73, "parting_C1–Br5_Å": 3.8, "bonded": "C to 2 Hf; H to 1 Hf; Br to 1 Hf"}}, "at_the_top": {"bonds_to_the_slab_Å": {"Br5–Hf(s)": [2.65]}, "own_bonds_Å": {"C1–H2": 1.09, "C1–H3": 1.09, "C1–H4": 1.08}, "bader_charge_e": -0.4, "bader_charges_e": {"C1": -0.11, "H2": 0.06, "H3": 0.01, "H4": 0.05, "Br5": -0.42}, "work_function_eV": {"clean": 4.4, "with_it": 4.43}, "d_band_centre_of_the_bonded_atoms_when_clean_eV": 1.36, "largest_move_of_a_slab_atom_Å": 0.19, "wavenumbers_cm-1": "312i 44 54 98 138 176 281 597 738 806 1312 1362 2939 3110 3188", "structure_Å": "C1 0.00 0.00 2.21; H2 0.13 0.56 3.14; H3 0.90 -0.15 1.60; H4 -0.99 -0.09 1.78; Br5 -0.03 -2.49 2.34; Hf(s) 0.34 -2.92 -0.25"}}, "notes": ["No barrier was sought between the gas and its adsorbed state."], "run_times": ["a search for a fragment's poses with the learned potential PET-MAD (53 atoms): 81 s on 16 vCPUs (AMD EPYC).", "a search for a step's saddles with the learned potential PET-MAD (53 atoms): 826 s on 16 vCPUs (Intel Xeon).", "rev-vdW-DF2 search for a saddle and its ends in our DFT code, with the learned potential PET-MAD choosing the steps, 2 runs (53 atoms): 403 to 1,815 s each on 16 vCPUs (AMD EPYC, Intel Xeon).", "rev-vdW-DF2 relaxation of a slab in our DFT code (48 atoms): 69 s on 16 vCPUs (Intel Xeon).", "rev-vdW-DF2 single point on a slab in our DFT code, with a search for lower electronic states, 3 runs (48 to 53 atoms): 25 to 248 s each on 16 vCPUs (AMD EPYC, Intel Xeon).", "r²SCAN+rVV10 single point on a slab in our DFT code, with a search for lower electronic states, 2 runs (48 to 53 atoms): 90 to 391 s each on 16 vCPUs (AMD EPYC, Intel Xeon).", "optB88-vdW single point on a slab in our DFT code, with a search for lower electronic states, 2 runs (48 to 53 atoms): 42 to 50 s each on 16 vCPUs (AMD EPYC).", "RPBE single point on a slab in our DFT code, with a search for lower electronic states, 2 runs (48 to 53 atoms): 24 to 65 s each on 16 vCPUs (AMD EPYC, Intel Xeon).", "searches for saddles and their ends with a learned potential, and not DFT (53 atoms): 48 s on one shared H100.", "rev-vdW-DF2 force constants of an adsorbate by finite differences in our DFT code (53 atoms): 597 s on 16 vCPUs (Intel Xeon)."]}